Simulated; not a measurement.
{"formula": "Ba3RhIn2", "space_group": "C2/c", "property": "relaxed structure and formation energy", "method": {"name": "r²SCAN", "program": "dft", "known_error": "On alloys and other crystals with few anions or none in our tests, it missed measured formation enthalpies by 0.05 eV per atom and volumes by 1.5% on average. Its competing phases and elements may have used any of our builds. Put on one zero, their energies agreed within 0.13 meV per atom in nine of ten, but about one magnetic run in fifty ended in another state."}, "notes": ["A learned potential took the relaxation's first steps, and DFT finished it. No distortion of lower symmetry was looked for, except any that an order of spins or orbitals brings, so the crystal may be unstable against one.", "The hull is built from a list of measured and predicted phases of these elements, in the same method. Most of those were relaxed by a learned potential and then loosely by DFT, which in a few left the potential's cell as it was.", "In our tests the cohesive energies of 22 transition metals missed by 0.4 eV per atom on average, and a compound carries its elements' errors in proportion.", "The states at the Fermi level are averaged over about 0.1 eV.", "A label such as Ba1 counts that element's sites, in the structure's order.", "The formation energy is relative to bcc Ba, fcc Rh and tetragonal In.", "Our list of phases has no other structure of this formula, so none was compared."], "values": {"formation_energy_eV_per_atom": -0.441, "energy_above_hull_meV_per_atom": 37, "cohesive_energy_eV_per_atom": 3.17, "band_gap_eV": 0.0, "states_at_fermi_level_per_eV_per_atom": 0.63, "unenhanced_sommerfeld_coefficient_mJ_per_K2_per_mol_of_atoms": 1.49, "density_g_per_cm3": 5.39, "volume_Å3_per_atom": 38.25, "magnetic_order": "none", "dimensions_of_bonding": 3, "is_polar": false, "nearest_neighbours_Å": {"Rh–In": 2.64, "Ba–Rh": 2.91}, "neighbours": {"Ba1": "1 Rh at 3.04 Å and 2 In at 3.62 Å", "Ba2": "1 Rh at 2.91 Å and 3 In (1 at 3.58, 1 at 3.63 and 1 at 3.67 Å)", "Rh": "2 In at 2.64 Å (177° apart) and 3 Ba (2 at 2.91 and 1 at 3.04 Å)", "In": "1 Rh at 2.64 Å, 1 In at 2.79 Å (Rh–In–In 162°) and 4 Ba at 3.58 to 3.67 Å"}, "shortest_distances_of_other_pairs_Å": {"Ba–Ba": 3.84}, "lowest_mixture_of_other_formulas": [{"formula": "BaIn", "space_group": "Cmcm", "share_of_atoms": 0.533, "formation_energy_eV_per_atom": -0.579, "structure_is_from": "the Materials Project"}, {"formula": "Ba2Rh2In", "space_group": "C2/c", "share_of_atoms": 0.333, "formation_energy_eV_per_atom": -0.418, "structure_is_from": "OQMD"}, {"formula": "Ba3Rh", "space_group": "C2/m", "share_of_atoms": 0.133, "formation_energy_eV_per_atom": -0.224, "structure_is_by_analogy": true}], "energy_above_that_mixture_meV_per_atom": 37}, "structure": {"cell": {"a": 11.475, "b": 10.001, "c": 8.322, "beta": 105.99}, "sites": [["Ba", "4e", 0, 0.0702, 0.25], ["Ba", "8f", 0.1557, 0.4096, 0.9951], ["Rh", "4e", 0, 0.7665, 0.25], ["In", "8f", 0.1835, 0.2404, 0.6166]], "relaxed_in": "r²SCAN", "before_relaxation": {"source": "a calculated one from the Alexandria database", "space_group": "C2/c", "cell": {"a": 11.339, "b": 10.222, "c": 8.462, "beta": 107.39}, "sites": [["Ba", "4e", 0, 0.0815, 0.25], ["Ba", "8f", 0.1616, 0.4132, 0.9883], ["Rh", "4e", 0, 0.7803, 0.25], ["In", "8f", 0.1856, 0.2428, 0.6208]]}}, "notes_on_the_results": {"notes": ["No moments survive from a start with parallel spins."]}, "run_times": {"relaxation_and_ground_state": ["The learned potential PET-MAD, first guess at the structure, which DFT may not use (12 atoms): 14 s on 4 vCPUs (AMD EPYC).", "r²SCAN single point, 2 runs (12 atoms): 17 s (75 k-points, light settings) and 26 s (18 k-points, spin-polarised) on 4 vCPUs (AMD EPYC).", "r²SCAN single point (12 atoms, 75 k-points, spin-polarised, light settings): 9 s on 16 vCPUs (AMD EPYC).", "r²SCAN relaxation, 2 runs (12 atoms): 19 s (245 k-points, 2 steps) and 25 s (100 k-points, 8 steps) on 16 vCPUs (AMD EPYC).", "r²SCAN single point with band energies (12 atoms, 100 k-points, bands at 168 k-points): 19 s on 16 vCPUs (AMD EPYC).", "Together these used 23 vCPU-minutes."]}}